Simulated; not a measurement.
{"material": "amorphous SiO₂/largely crystalline HfO₂ with an oxide layer of 75% Th and 25% Ge", "family": "dipole layers between amorphous silica and largely crystalline hafnia", "design": {"dopant": "Ge", "codopant": "Th", "share": 75}, "added_cations_1e14_per_cm2": {"Ge": 1.81, "Th": 5.44}, "method": "Learned potentials made this structure. NEP89 quenched the two films, and PET-MAD relaxed them, and then, with every mass set to 25 u, melted the middle of the stack at 5000 K, held it at 3200 K for 4.5 ps, cooled it to 1400 K in 9 ps and then to 100 K, and relaxed it. r²SCAN at 500 eV (PAW, Γ point, dipole correction) then relaxed it for up to 12 steps, towards 0.12 eV/Å. Atoms tagged 0 stayed where the potentials put them, and those tagged 2 moved as one body. The undoped stacks' and crystalline oxides' values were calculated beforehand in the DFT code, with the same PAW files. A threshold shift is the vacuum step of a blank, which is the same stack with a layer of HfO₂, less this stack's.", "check_against_measurements": "This method missed its check: for six elements, differences between mean shifts were 0.32 V off, where 0.25 was allowed and predicting no change gives 0.44. That supports a large change's direction, and not its size. The other quantities are unchecked. No measured shift was compared for Ge. No measured shift was compared for Th.", "limits": "There is no silicon channel, gate metal or fixed charge, and the layer was put at the interface by hand. The potentials have no explicit long-range electrostatics. PET-MAD's energies favour large dipoles more than r²SCAN's do, so it probably exaggerates differences between layers. The slab's free faces can set its gap. The melt's height is fixed by an assumed volume for each oxide, which the added thickness mostly repeats.", "note": "This is one small glass. Its step scatters from glass to glass by 0.6 to 1.2 V, depending on the layer, so only the mean of many is a prediction. A state's shares are as the DFT code divides it among the atoms, and another division would give other shares.", "zero_of_the_shifts": "The blank only adds HfO₂ to HfO₂, which should shift nothing, yet its vacuum step lies 0.26 ± 0.05 V from that of the stack with no layer, for an unknown cause. So the zero of these shifts is unsure by about that much, and those from the blank were mostly more negative than the measured ones.", "threshold_shift_of_all_cells_V": {"mean": -0.305, "standard_error": 0.062, "cells": 126, "mean_from_the_stack_with_no_layer": -0.036}, "r2SCAN": {"vacuum_step_hafnia_less_silica_eV": -1.375, "slab_gap_eV": 4.088, "highest_filled_state_shares": {"Si": 0.0, "O": 0.9, "Hf": 0.02, "Ge": 0.0, "Th": 0.06}, "lowest_empty_state_shares": {"Si": 0.0, "O": 0.39, "Hf": 0.61, "Ge": 0.0, "Th": 0.0}, "threshold_shift_V": -0.021, "largest_force_left_eV_per_angstrom": 0.697, "dopants": {"Ge": {"effective_coordination_number": 4.84, "oxygen_bond_angstrom": 1.809, "share_of_its_oxygens_on_Si": 0.1, "share_of_its_oxygens_on_Hf": 0.8}, "Th": {"effective_coordination_number": 5.52, "oxygen_bond_angstrom": 2.322, "share_of_its_oxygens_on_Si": 0.3, "share_of_its_oxygens_on_Hf": 0.63}}, "Si_O_Si_bridges": 42, "oxygens_on_one_Si": 13, "O_O_bonds": 0}, "structure_from_the_learned_potentials": {"cell_angstrom": [10.5, 10.5, 29.0], "elements": "Si O O Si O O O O O O O O O O Si O O O O Si O Si O Si O O O Si O O Si O Si Si O O O O O Si O O Si Si Si Si Si O O O O O O Si Si O O O Si Si Si Si O O O O O O Si Si O O O O Hf O O Hf Hf O O Hf O O O O O Hf Hf O O Hf Hf O O Hf O O O O O Hf O O O Hf Hf Hf O O Hf O O O Hf O O O O O O O O Hf O Hf Hf Hf Hf O O O O O O O O Hf Hf Hf Hf O O O O O O O O O O O Ge O O Ge O O Th O Th Th Th O Th Th O O", "tags": "100111110011010010000000101011011001100100010100000110010011110011111001221221222221111112221121211121212221121212221122112211212111221212221111111111111111111111111111", "positions_angstrom": [[5.659, 5.477, 9.645], [6.033, 1.217, 6.042], [3.886, 8.082, 8.358], [3.514, 6.311, 14.633], [3.368, 3.402, 11.985], [9.438, 4.817, 11.357], [10.299, 10.407, 9.67], [6.002, 7.006, 10.021], [4.447, 2.524, 7.769], [1.002, 2.716, 5.006], [5.062, 5.944, 15.264], [6.84, 4.527, 10.32], [8.086, 0.843, 7.728], [1.321, 8.017, 9.423], [3.244, 1.565, 8.298], [6.092, 9.52, 7.574], [2.648, 4.955, 14.948], [9.304, 9.105, 7.777], [6.905, 5.936, 5.771], [1.547, 9.244, 5.609], [5.449, 5.414, 8.021], [9.769, 4.477, 8.238], [0.288, 3.91, 7.138], [2.596, 6.413, 5.732], [7.108, 8.123, 15.142], [10.462, 9.365, 5.33], [7.819, 9.996, 9.964], [6.982, 0.121, 6.744], [8.512, 9.898, 19.53], [4.227, 5.176, 10.361], [2.14, 1.703, 5.62], [8.345, 2.49, 11.539], [3.368, 5.037, 11.735], [4.805, 9.402, 8.545], [7.857, 9.764, 5.676], [8.899, 3.45, 9.134], [1.784, 5.472, 11.497], [8.753, 5.523, 7.548], [1.642, 5.239, 5.134], [2.362, 2.33, 11.3], [5.622, 3.816, 5.87], [9.032, 7.354, 5.713], [8.516, 5.862, 5.984], [8.168, 9.129, 11.318], [4.952, 2.414, 6.218], [0.339, 8.925, 10.35], [9.152, 8.893, 6.142], [4.192, 6.049, 5.713], [2.104, 0.169, 5.068], [2.278, 7.878, 5.027], [9.487, 4.816, 5.123], [2.865, 1.899, 9.823], [1.115, 9.321, 11.686], [5.515, 5.344, 6.385], [2.284, 7.912, 8.11], [5.224, 9.524, 10.079], [2.138, 6.531, 7.287], [2.01, 1.713, 7.256], [8.873, 10.308, 8.776], [0.492, 4.719, 10.835], [9.035, 2.983, 15.432], [8.296, 3.815, 10.631], [3.814, 0.082, 8.136], [1.738, 9.137, 7.213], [0.355, 5.142, 9.284], [1.806, 9.847, 17.146], [4.097, 5.608, 13.063], [2.444, 7.419, 13.92], [5.445, 8.188, 10.995], [0.465, 4.179, 5.548], [3.65, 2.209, 5.271], [1.971, 1.163, 12.307], [7.261, 10.088, 23.928], [2.013, 3.077, 23.946], [7.433, 8.219, 19.788], [2.013, 10.081, 23.933], [4.456, 6.574, 23.994], [1.991, 8.544, 19.837], [5.885, 3.077, 22.454], [9.7, 3.081, 23.992], [7.26, 3.084, 23.922], [0.64, 10.082, 22.462], [9.702, 6.584, 23.985], [0.879, 3.103, 11.084], [1.918, 9.866, 14.552], [8.469, 7.39, 17.683], [0.367, 8.323, 18.63], [4.906, 3.076, 18.545], [7.39, 4.966, 19.858], [2.013, 6.584, 23.944], [4.456, 3.072, 23.989], [0.642, 3.083, 22.471], [1.093, 4.471, 16.004], [9.083, 1.88, 19.351], [10.026, 4.832, 22.176], [4.778, 10.013, 18.608], [2.049, 8.329, 21.982], [3.687, 5.07, 18.632], [0.851, 10.24, 20.286], [6.055, 1.307, 18.448], [7.297, 8.331, 21.977], [10.177, 6.429, 18.482], [10.024, 8.333, 22.17], [1.198, 6.47, 20.144], [2.052, 4.834, 21.989], [8.555, 8.332, 23.559], [3.305, 1.324, 23.567], [7.372, 1.131, 19.906], [0.978, 4.424, 18.154], [7.299, 4.839, 21.973], [2.259, 1.333, 19.855], [4.456, 10.074, 23.992], [8.715, 6.668, 20.049], [9.702, 10.082, 23.985], [8.552, 1.332, 23.556], [7.296, 1.332, 21.97], [4.536, 9.707, 13.617], [6.12, 6.553, 20.272], [10.024, 1.335, 22.172], [4.769, 1.325, 22.17], [3.252, 7.224, 16.124], [1.609, 2.581, 15.75], [4.774, 4.828, 22.179], [3.305, 8.324, 23.568], [6.271, 4.691, 18.207], [2.222, 4.646, 19.874], [8.552, 4.832, 23.559], [2.797, 9.092, 12.856], [5.886, 10.078, 22.459], [3.479, 3.016, 20.099], [6.385, 3.113, 20.294], [8.011, 10.164, 16.662], [2.049, 1.337, 21.982], [4.773, 8.326, 22.176], [6.138, 8.46, 18.258], [7.262, 6.583, 23.938], [3.569, 8.112, 18.698], [0.643, 6.582, 22.467], [5.891, 6.578, 22.464], [3.308, 4.825, 23.572], [1.515, 8.333, 15.868], [6.081, 9.984, 20.35], [10.042, 8.827, 15.83], [3.354, 10.138, 20.1], [0.956, 1.706, 18.33], [9.525, 2.587, 16.948], [7.449, 3.272, 15.27], [8.665, 10.074, 12.534], [4.029, 7.941, 11.677], [4.803, 10.059, 16.51], [9.425, 8.19, 10.796], [0.6, 6.465, 16.624], [10.211, 3.067, 18.648], [0.818, 3.146, 20.335], [4.502, 3.228, 16.586], [8.369, 8.449, 16.265], [6.786, 8.49, 11.9], [9.925, 4.27, 14.987], [5.406, 3.76, 14.659], [9.153, 4.527, 18.904], [4.954, 6.624, 17.579], [10.055, 10.461, 17.897], [10.038, 1.268, 12.471], [3.58, 1.308, 18.213], [3.054, 1.047, 15.884], [6.241, 10.193, 14.771], [4.969, 1.648, 14.469], [9.41, 1.72, 14.452]]}, "structure_after_r2SCAN": {"cell_angstrom": [10.5, 10.5, 29.0], "elements": "Si O O Si O O O O O O O O O O Si O O O O Si O Si O Si O O O Si O O Si O Si Si O O O O O Si O O Si Si Si Si Si O O O O O O Si Si O O O Si Si Si Si O O O O O O Si Si O O O O Hf O O Hf Hf O O Hf O O O O O Hf Hf O O Hf Hf O O Hf O O O O O Hf O O O Hf Hf Hf O O Hf O O O Hf O O O O O O O O Hf O Hf Hf Hf Hf O O O O O O O O Hf Hf Hf Hf O O O O O O O O O O O Ge O O Ge O O Th O Th Th Th O Th Th O O", "tags": "100111110011010010000000101011011001100100010100000110010011110011111001221221222221111112221121211121212221121212221122112211212111221212221111111111111111111111111111", "positions_angstrom": [[5.659, 5.454, 9.639], [6.033, 1.217, 6.042], [3.886, 8.082, 8.358], [3.432, 6.352, 14.492], [3.373, 3.444, 11.981], [9.399, 4.813, 11.308], [10.281, 10.44, 9.618], [6.006, 6.973, 10.056], [4.447, 2.524, 7.769], [1.002, 2.716, 5.006], [4.998, 6.036, 15.07], [6.814, 4.467, 10.317], [8.086, 0.843, 7.728], [1.315, 8.041, 9.423], [3.244, 1.565, 8.298], [6.092, 9.52, 7.574], [2.604, 4.954, 14.69], [9.304, 9.105, 7.777], [6.905, 5.936, 5.771], [1.547, 9.244, 5.609], [5.449, 5.414, 8.021], [9.769, 4.477, 8.238], [0.288, 3.91, 7.138], [2.596, 6.413, 5.732], [7.087, 8.107, 14.826], [10.462, 9.365, 5.33], [7.801, 10.006, 9.948], [6.982, 0.121, 6.744], [8.539, 9.918, 19.278], [4.19, 5.15, 10.274], [2.14, 1.703, 5.62], [8.424, 2.439, 11.508], [3.323, 5.076, 11.64], [4.805, 9.402, 8.545], [7.857, 9.764, 5.676], [8.89, 3.431, 9.102], [1.742, 5.479, 11.459], [8.753, 5.523, 7.548], [1.642, 5.239, 5.134], [2.39, 2.338, 11.3], [5.622, 3.816, 5.87], [9.032, 7.354, 5.713], [8.516, 5.862, 5.984], [8.149, 9.149, 11.303], [4.952, 2.414, 6.218], [0.294, 8.962, 10.299], [9.152, 8.893, 6.142], [4.192, 6.049, 5.713], [2.104, 0.169, 5.068], [2.278, 7.878, 5.027], [9.487, 4.816, 5.123], [2.874, 1.924, 9.818], [1.015, 9.448, 11.632], [5.515, 5.344, 6.385], [2.284, 7.912, 8.11], [5.244, 9.531, 10.066], [2.138, 6.531, 7.287], [2.01, 1.713, 7.256], [8.859, 10.316, 8.765], [0.454, 4.699, 10.833], [8.907, 3.21, 14.987], [8.297, 3.769, 10.609], [3.814, 0.082, 8.136], [1.738, 9.137, 7.213], [0.357, 5.122, 9.28], [1.855, 9.817, 16.936], [4.077, 5.721, 12.902], [2.422, 7.502, 13.795], [5.423, 8.187, 10.978], [0.465, 4.179, 5.548], [3.65, 2.209, 5.271], [2.088, 1.129, 12.291], [7.243, 10.083, 23.549], [1.996, 3.072, 23.566], [7.457, 8.232, 19.444], [1.996, 10.076, 23.554], [4.439, 6.569, 23.615], [2.012, 8.542, 19.447], [5.868, 3.072, 22.075], [9.683, 3.076, 23.612], [7.243, 3.079, 23.542], [0.623, 10.077, 22.082], [9.685, 6.579, 23.606], [0.891, 3.087, 11.112], [1.745, 9.878, 14.376], [8.441, 7.379, 17.391], [0.442, 8.229, 18.162], [4.866, 3.099, 18.211], [7.411, 4.971, 19.508], [1.995, 6.579, 23.565], [4.439, 3.067, 23.61], [0.625, 3.078, 22.091], [0.938, 4.349, 15.541], [8.975, 1.887, 18.65], [10.008, 4.827, 21.797], [4.771, 10.028, 18.267], [2.032, 8.324, 21.603], [3.777, 5.085, 18.458], [0.807, 10.226, 19.869], [6.035, 1.332, 18.086], [7.28, 8.326, 21.598], [10.172, 6.361, 18.117], [10.006, 8.328, 21.791], [1.188, 6.469, 19.796], [2.035, 4.829, 21.61], [8.538, 8.327, 23.18], [3.287, 1.319, 23.188], [7.362, 1.16, 19.516], [1.049, 4.439, 17.798], [7.281, 4.834, 21.594], [2.208, 1.334, 19.441], [4.438, 10.069, 23.613], [8.734, 6.68, 19.706], [9.684, 10.077, 23.606], [8.534, 1.327, 23.177], [7.278, 1.328, 21.591], [4.414, 9.902, 13.481], [6.134, 6.569, 19.891], [10.007, 1.33, 21.793], [4.752, 1.32, 21.791], [3.117, 7.126, 16.032], [1.543, 2.468, 15.098], [4.757, 4.823, 21.8], [3.287, 8.319, 23.188], [6.32, 4.68, 17.856], [2.208, 4.642, 19.514], [8.535, 4.827, 23.18], [2.756, 9.219, 12.714], [5.869, 10.073, 22.08], [3.427, 2.98, 19.753], [6.383, 3.11, 19.939], [7.983, 10.126, 16.408], [2.031, 1.332, 21.603], [4.755, 8.321, 21.797], [6.17, 8.503, 17.91], [7.245, 6.578, 23.559], [3.656, 8.106, 18.457], [0.626, 6.578, 22.088], [5.874, 6.573, 22.085], [3.29, 4.82, 23.193], [1.434, 8.27, 15.671], [6.069, 10.025, 19.981], [9.994, 8.82, 15.548], [3.318, 10.172, 19.753], [0.901, 1.724, 17.838], [9.628, 3.31, 16.46], [7.398, 3.755, 14.888], [8.637, 10.11, 12.506], [3.97, 7.98, 11.592], [4.823, 10.068, 16.201], [9.398, 8.209, 10.765], [0.401, 6.334, 16.172], [10.232, 3.105, 18.227], [0.782, 3.076, 19.943], [4.378, 3.322, 16.301], [8.324, 8.418, 15.966], [6.754, 8.53, 11.892], [10.014, 4.105, 14.146], [5.254, 3.86, 14.351], [9.236, 4.519, 18.75], [4.994, 6.624, 17.348], [10.043, 10.369, 17.613], [10.101, 1.261, 12.574], [3.559, 1.322, 17.858], [3.054, 1.002, 15.541], [6.33, 10.259, 14.488], [5.156, 1.697, 14.34], [8.996, 1.686, 14.421]]}, "run_times": ["melt and quench of 2 cells with the learned potential PET-MAD, 64 runs (168 atoms): 3,576 to 6,918 s each on 4 vCPUs (AMD EPYC, Intel Xeon).", "r²SCAN relaxation, 127 runs (168 atoms): 183 to 1,219 s each on 16 vCPUs (AMD EPYC, Intel Xeon).", "HSE06 single point, 4 runs (168 atoms): 518 to 1,259 s each on 16 vCPUs (AMD EPYC, Intel Xeon)."]}